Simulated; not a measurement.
{"formula": "Cr2As", "space_group": "P4/nmm", "property": "magnetic moments under pressure", "method": {"name": "r²SCAN, from cells of slightly less and more volume with the shape and atoms relaxed, at 0 K", "program": "dft", "known_error": "In our tests of r²SCAN on three strongly magnetic metals, the net moment's fall with pressure was within 12% of the measured one in two of them, but three times too small in YFe₂, and in 29 crystals whose d ln m/d ln V was 1 or more, another meta-GGA found no magnetic order in half, and typically differed by a factor of two in the rest."}, "notes": ["r²SCAN can give V, Cr or Mn moments that are too large, or that the real metal lacks, and may then make it far too soft. In one test, on ten metals in which a third or more of the atoms were of those elements and had at least 1 μB, three bulk moduli were 24 to 43% below the measured ones, and the rest within 18%.", "The remaining notes are on the crystal's structure and ground state.", "r²SCAN puts the magnetic metals Cr, Fe and Co too low in energy beside many of their compounds, so one that has been made can seem unstable, most of all where that element is among its competing phases.", "A non-collinear magnetic order, of which none was calculated, may be lower.", "r²SCAN can give a metal moments that are too large, or that the real one lacks, and can choose the wrong order.", "r²SCAN's large moments on Cr made several metals' volumes over 5% too large in our tests."], "caution": "The crystal's structure or ground state is in some doubt; see the notes after the results.", "values": {"log_moment_slope_with_log_volume": 0.81, "hydrostatic_bulk_modulus_GPa": 82.3}, "structure": {"origin_choice": 2, "cell": {"a": 3.795, "c": 6.491}, "sites": [["Cr", "2a", 0.75, 0.25, 0], ["Cr", "2c", 0.25, 0.25, 0.3376], ["As", "2c", 0.25, 0.25, 0.7251]], "relaxed_in": "r²SCAN", "starting_structure": "a measured one from the Crystallography Open Database"}, "ground_state": {"method": "r²SCAN", "program": "dft", "energy_above_hull_meV_per_atom": 74, "magnetic_order": "antiferromagnetic"}, "notes_on_the_results": {"notes": ["With 2% less and more volume (steps of 0.02 in ln V), and the shape and atoms relaxed, in the same magnetic order, the pressure changes by +1.70 and −1.59 GPa, which is a bulk modulus of 82.3 GPa. Each 1% of volume changes a by 0.38% and c by 0.24%.", "The integral of the spin density's size, which is 2.43 μB per atom, changes by −1.67% when squeezed and by +1.56% when stretched, so d ln m/d ln V is 0.81.", "The remaining notes are on the crystal's structure and ground state.", "Its volume ends 14% larger than in the measured structure from which it began, which is beyond the usual error.", "In its magnetic order, a distortion strains the crystal by up to 1.8% and shifts atoms by up to 0.03 Å, which is averaged out in the structure that is given."]}, "run_times": {"this_property": ["r²SCAN relaxation in a fixed cell, 6 runs (6 atoms, 972 k-points, spin-polarised): from 19 s (1 step) to 34 s (4 steps) on 16 vCPUs (AMD EPYC), summing to 2.4 min."]}}